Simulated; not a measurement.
{"formula": "AgCuSbO4", "space_group": "Imma", "property": "phonon spectrum", "method": {"name": "harmonic phonons by finite displacements in r²SCAN", "program": "The DFT code for the forces and phonopy 4.13 for the interpolation, with our own scripts for the force constants and sums", "known_error": "In our tests of r²SCAN on magnetic insulators, mostly with a U, the highest optical frequency at Γ, without any longitudinal shift, was typically 1% from the measured one and at worst 35% (17 crystals), and the entropy, which lacks the spins' part, up to 22% too low (4)."}, "notes": ["The force constants are from frozen waves at 5 distinct wavevectors, on a superlattice that is at least 11 Å across.", "The sums over the modes are given whether or not the crystal survives to each temperature, and leave out anharmonicity, thermal expansion and the spins' part.", "An instability between the calculated wavevectors could be missed, as could a weak one to a uniform strain.", "The Debye temperature is that of a Debye spectrum with the same mean frequency, and can lie far from the usual one, which rests on the sound waves.", "A negative frequency is an imaginary one.", "Wavevectors q are in the reciprocal axes of the conventional cell.", "The values leave out spin–orbit coupling.", "The remaining notes are on the crystal's structure and ground state.", "r²SCAN binds monovalent Cu in oxides too weakly against divalent Cu and the metal, by about 0.1 eV for each Cu atom in our test against measurement. So it makes Cu₂O unstable against CuO and Cu, though the real one is stable.", "r²SCAN can choose the wrong magnetic order, or give one to a crystal that really has none."], "caution": "Some of these results are doubtful; see the notes after them.", "values": {"has_imaginary_modes": false, "highest_frequency_cm-1": 633, "optical_frequencies_at_gamma_cm-1": [61, 63, 90, 91, 108, 111, 126, 127, 128, 176, 176, 192, 235, 245, 284, 296, 306, 315, 327, 369, 371, 387, 417, 423, 429, 437, 449, 495, 496, 531, 534, 534, 542, 547, 555, 571, 594, 627, 631], "frequencies_at_zone_boundary_cm-1": {"q = (0, 0, 1)": [19, 42, 62, 69, 84, 103, 115, 117, 123, 129, 142, 143, 151, 185, 189, 192, 267, 283, 286, 292, 324, 330, 372, 413, 416, 416, 423, 438, 442, 480, 488, 489, 518, 525, 537, 558, 559, 585, 594, 596, 628, 632], "q = (1/2, 0, 1/2)": [28, 42, 69, 70, 79, 96, 103, 125, 126, 133, 136, 147, 152, 184, 191, 230, 230, 277, 305, 311, 326, 332, 350, 362, 413, 417, 428, 453, 454, 469, 483, 521, 530, 537, 547, 552, 555, 564, 592, 605, 612, 621], "q = (0, 1/2, 1/2)": [32, 54, 59, 73, 79, 93, 107, 108, 110, 122, 151, 158, 177, 191, 206, 237, 245, 260, 281, 288, 309, 329, 344, 390, 417, 424, 430, 462, 475, 485, 488, 500, 516, 521, 528, 537, 548, 574, 596, 614, 629, 630], "q = (1/2, 1/2, 0)": [49, 49, 82, 82, 85, 85, 123, 123, 136, 136, 142, 142, 186, 186, 216, 216, 244, 244, 286, 286, 328, 328, 359, 359, 425, 425, 456, 456, 474, 474, 495, 495, 535, 535, 548, 548, 566, 566, 592, 592, 614, 614]}, "dispersion_cm-1": {"(ζ, 0, 0)": {"ζ = 0": [0, 0, 0, 61, 63, 90, 91, 108, 111, 126, 127, 128, 176, 176, 192, 235, 245, 284, 296, 306, 315, 327, 369, 371, 387, 417, 423, 429, 437, 449, 495, 496, 531, 534, 534, 542, 547, 555, 571, 594, 627, 631], "ζ = 1/2*": [45, 48, 66, 77, 91, 95, 98, 110, 133, 134, 136, 139, 146, 189, 207, 218, 229, 277, 303, 318, 326, 331, 352, 359, 411, 416, 430, 446, 461, 467, 485, 527, 531, 533, 542, 552, 563, 563, 592, 601, 611, 622], "ζ = 1": [19, 42, 62, 69, 84, 103, 115, 117, 123, 129, 142, 143, 151, 185, 189, 192, 267, 283, 286, 292, 324, 330, 372, 413, 416, 416, 423, 438, 442, 480, 488, 489, 518, 525, 537, 558, 559, 585, 594, 596, 628, 632]}, "(0, ζ, 0)": {"ζ = 0": [0, 0, 0, 61, 63, 90, 91, 108, 111, 126, 127, 128, 176, 176, 192, 235, 245, 284, 296, 306, 315, 327, 369, 371, 387, 417, 423, 429, 437, 449, 495, 496, 531, 534, 534, 542, 547, 555, 571, 594, 627, 631], "ζ = 1/2*": [37, 53, 68, 69, 79, 95, 102, 106, 113, 132, 150, 154, 174, 189, 206, 240, 248, 264, 276, 280, 310, 332, 350, 398, 404, 420, 436, 461, 480, 486, 487, 502, 514, 523, 524, 539, 545, 574, 590, 619, 628, 631], "ζ = 1": [19, 42, 62, 69, 84, 103, 115, 117, 123, 129, 142, 143, 151, 185, 189, 192, 267, 283, 286, 292, 324, 330, 372, 413, 416, 416, 423, 438, 442, 480, 488, 489, 518, 525, 537, 558, 559, 585, 594, 596, 628, 632]}, "(0, 0, ζ)": {"ζ = 0": [0, 0, 0, 61, 63, 90, 91, 108, 111, 126, 127, 128, 176, 176, 192, 235, 245, 284, 296, 306, 315, 327, 369, 371, 387, 417, 423, 429, 437, 449, 495, 496, 531, 534, 534, 542, 547, 555, 571, 594, 627, 631], "ζ = 1/2*": [-27, 38, 51, 79, 80, 81, 94, 112, 112, 126, 130, 150, 158, 171, 189, 230, 253, 286, 294, 295, 320, 334, 372, 387, 402, 417, 423, 434, 439, 464, 489, 493, 528, 528, 536, 552, 556, 564, 582, 596, 627, 633], "ζ = 1": [19, 42, 62, 69, 84, 103, 115, 117, 123, 129, 142, 143, 151, 185, 189, 192, 267, 283, 286, 292, 324, 330, 372, 413, 416, 416, 423, 438, 442, 480, 488, 489, 518, 525, 537, 558, 559, 585, 594, 596, 628, 632]}}, "density_of_states": {"bin_width_cm-1": 40, "percent_of_modes": [2, 8, 9, 10, 6, 4, 4, 7, 5, 3, 7, 7, 5, 12, 6, 6]}, "mean_frequency_cm-1": 328, "mean_frequency_by_element_cm-1": {"Ag": 93, "Cu": 200, "Sb": 223, "O": 445}, "debye_temperature_of_the_mean_frequency_K": 629, "widest_gap_cm-1": 0, "zero_point_energy_meV_per_atom": 61.0, "vibrational_free_energy_meV_per_atom": {"50 K": 61, "100 K": 58, "200 K": 46, "298 K": 27, "600 K": -70, "1000 K": -254}, "vibrational_entropy_J_per_K_mol_atoms": {"50 K": 2.6, "100 K": 7.0, "200 K": 15.5, "298 K": 22.6, "600 K": 37.8, "1000 K": 50.1}, "isochoric_heat_capacity_J_per_K_mol_atoms": {"50 K": 4.3, "100 K": 8.9, "200 K": 15.8, "298 K": 19.6, "600 K": 23.4, "1000 K": 24.3}, "isochoric_specific_heat_at_298_K_J_per_g_K": 0.385, "mean_on_site_force_constant_N_per_m": {"Ag": 76, "Cu": 188, "Sb": 503, "O": 204}, "rms_displacement_along_one_axis_at_298_K_Å": null, "rms_displacement_along_one_axis_at_0_K_Å": null, "rms_displacement_by_axis_at_298_K_Å": null}, "structure": {"cell": {"a": 5.669, "b": 6.165, "c": 10.262}, "sites": [["Ag", "4e", 0, 0.25, 0.6768], ["Cu", "4c", 0.25, 0.25, 0.25], ["Sb", "4a", 0, 0, 0], ["O", "8h", 0, 0.0438, 0.1942], ["O", "8i", 0.2293, 0.25, 0.9907]], "relaxed_in": "r²SCAN", "starting_structure": "a calculated one from the Alexandria database"}, "ground_state": {"method": "r²SCAN", "program": "dft", "energy_above_hull_meV_per_atom": 59, "magnetic_order": "ferromagnetic", "kind_of_order_is_decided_in_this_method": false}, "notes_on_the_results": {"notes": ["No Born charges could be had, so the LO–TO splitting is left out near Γ, and the top of each band of modes may be too low. So may the highest frequency, and any gap between the bands may be too wide or not be real.", "No mode is imaginary at the wavevectors that were calculated. Between them the interpolation dips to 27i cm⁻¹ in a few modes, which is probably its own error. Calculated directly at q = (0, 0, 2/3), where it gave 25i, the lowest mode is 2 cm⁻¹.", "The zone's boundary is listed only where a wave doubles the cell. The softest mode there has 54% of its kinetic energy on Ag, 24% on Cu and 21% on O, and moves the atoms mostly along a. Ag moves furthest.", "The spectrum has no gap wider than 6 cm⁻¹.", "The displacements are unsettled and may be far off, and the sums at 50 to 200 K are less sure than the rest, since they rest on the longest waves, which the interpolation makes too soft.", "The forces are those of its calculated ferromagnetic order at 0 K.", "The dispersion's lines are in the reciprocal axes of the conventional cell, and run from Γ up to the wave that doubles the primitive cell. A point with * is interpolated, which is least sure for the lowest branches, and can make a real mode imaginary. Here the interpolation may well make the lowest modes too soft. Without the LO–TO splitting, its longitudinal modes may be too low at ζ = 0, and any interpolated point is less sure.", "The remaining notes are on the crystal's structure and ground state.", "The magnetic order is undecided, since the lowest states are too close to rank with confidence.", "The gap depends on the order: in r²SCAN and on the same k-points, another state, with opposed spins and no net moment, has a gap that is 0.07 eV wider.", "Without a U, the gap in r²SCAN of a compound with moments on an open d shell can be several times too narrow."]}, "run_times": {"this_property": ["r²SCAN single point, 80 runs (spin-polarised): from 23 s (14 atoms, 300 k-points) to 4.8 min (28 atoms, 192 k-points) on 16 vCPUs, summing to 2.8 h.", "PBEsol+U single point, 6 runs (14 atoms, spin-polarised): from 5 s (32 k-points, light settings) to 22 s (240 k-points) on 4 vCPUs (Intel Xeon), summing to 77 s.", "PBEsol+U search for the lowest filling of the orbitals, 2 runs (14 atoms, 16 k-points, spin-polarised, light settings): 5 to 38 s each on 4 vCPUs (Intel Xeon).", "PBEsol+U relaxation (14 atoms, 5×5×5 k-mesh, spin-polarised, 7 steps): 17 s on 16 vCPUs (Intel Xeon).", "PBEsol+U single point with band energies (14 atoms, 240 k-points, bands at 142 k-points, spin-polarised): 14 s on 16 vCPUs (Intel Xeon).", "PBEsol+U single point with band energies (14 atoms, 240 k-points, bands at 11 k-points, spin-polarised): 15 s on 4 vCPUs (Intel Xeon).", "phonopy, phonon spectrum and thermal properties from given force constants (14 atoms): 4 s on 4 vCPUs (Intel Xeon).", "phonopy, phonon density of states from given force constants (14 atoms): 2 s on 4 vCPUs (Intel Xeon).", "phonopy, phonon dispersion from given force constants (14 atoms): 2 s on 4 vCPUs (Intel Xeon).", "Together these used 46 vCPU-hours."]}}